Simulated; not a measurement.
{"series": "Exchange of hydroxide, oxide or water for C₂H₅NO₂, to give Si(IV) with 1 × acetohydroxamate, at a net charge of q", "what_changes": "the net charge q, by protons", "about": "These values are gathered from the members' own records, and the series may have further members that aren't given here. A pair of members is compared in the methods that have both. The methods disagree on it if two put it in opposite orders, each by more than any stated margin, and it's otherwise too close to tell if one is within that margin. Signs are counted likewise. A percentage is null where the mean size is within the margin. Agreement between methods doesn't show that they're right.", "quantities": [{"quantity": "log₁₀ K of exchange, with 12 outer waters", "methods_and_checks": ["Single points in def2-TZVPD and SMD water, with any CCSD(T) in a local approximation (DLPNO) and near its basis limit, on B3LYP-D4's structures and vibrations of the lowest forms that a learned potential proposed, at 25 °C. Any CCSD(T) has ωB97M-V's outer waters. All methods share their arrangements, which scatter by about 6 kJ/mol a solute, so small differences between members may be chance. We found too few measured constants of this sort to check it. As a rough guide, this is the check of our binding constants. Against 553 binding constants that were measured, or follow from measured constants, ωB97M-V's values with 12 outer waters were 2.5 powers of ten off on average (50% of their mean size), with a mean error of +1.8."], "members": [{"member": "q = 0", "note": "[Si(OH)₄] + C₂H₅NO₂ ⇌ [Si(C₂H₄NO₂)(OH)₃] + H₂O.", "ωB97M-V": -1.7, "PBE0-D3(BJ)": -3.0, "r²SCAN-D4": -2.0, "CCSD(T)": -1.6}, {"member": "q = −1", "note": "[SiO(OH)₃]⁻ + C₂H₅NO₂ ⇌ [Si(C₂H₃NO₂)(OH)₃]⁻ + H₂O.", "ωB97M-V": 0.1, "PBE0-D3(BJ)": -1.8, "r²SCAN-D4": -1.5, "CCSD(T)": 2.0}, {"member": "q = −2", "note": "[SiO₂(OH)₂]²⁻ + C₂H₅NO₂ ⇌ [SiO(C₂H₃NO₂)(OH)₂]²⁻ + H₂O.", "ωB97M-V": -0.3, "PBE0-D3(BJ)": -1.1, "r²SCAN-D4": -1.4, "CCSD(T)": 1.5}], "agreement": {"margin": 0.5, "all methods": {"on_each_member's_sign": {"agree": 1, "disagree": 2}, "on_each_pair's_order": {"agree": 1, "disagree": 0, "too_close_to_tell": 2}}, "PBE0-D3(BJ) against ωB97M-V": {"on_each_member's_sign": {"agree": 1, "disagree": 0, "too_close_to_tell": 2}, "on_each_pair's_order": {"agree": 2, "disagree": 0, "too_close_to_tell": 1}, "mean_difference": -1.33, "mean_absolute_difference_as_percent_of_the_mean_size": 190.5, "mean_absolute_difference_in_changes_between_members_as_percent_of_their_mean_size": 61.1}, "r²SCAN-D4 against ωB97M-V": {"on_each_member's_sign": {"agree": 1, "disagree": 0, "too_close_to_tell": 2}, "on_each_pair's_order": {"agree": 1, "disagree": 0, "too_close_to_tell": 2}, "mean_difference": -1.0, "mean_absolute_difference_as_percent_of_the_mean_size": 142.9, "mean_absolute_difference_in_changes_between_members_as_percent_of_their_mean_size": 72.2}, "CCSD(T) against ωB97M-V": {"on_each_member's_sign": {"agree": 1, "disagree": 0, "too_close_to_tell": 2}, "on_each_pair's_order": {"agree": 2, "disagree": 0, "too_close_to_tell": 1}, "mean_difference": 1.27, "mean_absolute_difference_as_percent_of_the_mean_size": 181.0, "mean_absolute_difference_in_changes_between_members_as_percent_of_their_mean_size": 100.0}}}, {"quantity": "log₁₀ K of exchange, with no outer waters", "methods_and_checks": ["Single points in def2-TZVPD and SMD water, with any CCSD(T) in a local approximation (DLPNO) and near its basis limit, on B3LYP-D4's structures and vibrations of the lowest forms that a learned potential proposed, at 25 °C. Each species' form was chosen by ωB97M-V, allowing for outer waters, and so needn't be its lowest without them, or in another method. We found too few measured constants of this sort to check it. As a rough guide, this is the check of our binding constants. Against 553 binding constants that were measured, or follow from measured constants, ωB97M-V's values with no outer waters were 9.3 powers of ten off on average (185% of their mean size), with a mean error of +9.3."], "members": [{"member": "q = 0", "note": "[Si(OH)₄] + C₂H₅NO₂ ⇌ [Si(C₂H₄NO₂)(OH)₃] + H₂O.", "ωB97M-V": -1.5, "PBE0-D3(BJ)": -2.0, "r²SCAN-D4": -1.8, "LC-ωPBE-D3(BJ)": -1.4, "CCSD(T)": -1.4}, {"member": "q = −1", "note": "[SiO(OH)₃]⁻ + C₂H₅NO₂ ⇌ [Si(C₂H₃NO₂)(OH)₃]⁻ + H₂O.", "ωB97M-V": 4.5, "PBE0-D3(BJ)": 3.3, "r²SCAN-D4": 3.8, "LC-ωPBE-D3(BJ)": 3.5, "CCSD(T)": 6.4}, {"member": "q = −2", "note": "[SiO₂(OH)₂]²⁻ + C₂H₅NO₂ ⇌ [SiO(C₂H₃NO₂)(OH)₂]²⁻ + H₂O.", "ωB97M-V": 4.9, "PBE0-D3(BJ)": 4.2, "r²SCAN-D4": 5.0, "LC-ωPBE-D3(BJ)": 3.3, "CCSD(T)": 6.7}], "agreement": {"margin": 0.5, "all methods": {"on_each_member's_sign": {"agree": 3, "disagree": 0}, "on_each_pair's_order": {"agree": 2, "disagree": 0, "too_close_to_tell": 1}}, "PBE0-D3(BJ) against ωB97M-V": {"on_each_member's_sign": {"agree": 3, "disagree": 0}, "on_each_pair's_order": {"agree": 2, "disagree": 0, "too_close_to_tell": 1}, "mean_difference": -0.8, "mean_absolute_difference_as_percent_of_the_mean_size": 22.0, "mean_absolute_difference_in_changes_between_members_as_percent_of_their_mean_size": 10.9}, "r²SCAN-D4 against ωB97M-V": {"on_each_member's_sign": {"agree": 3, "disagree": 0}, "on_each_pair's_order": {"agree": 2, "disagree": 0, "too_close_to_tell": 1}, "mean_difference": -0.3, "mean_absolute_difference_as_percent_of_the_mean_size": 10.1, "mean_absolute_difference_in_changes_between_members_as_percent_of_their_mean_size": 12.5}, "LC-ωPBE-D3(BJ) against ωB97M-V": {"on_each_member's_sign": {"agree": 3, "disagree": 0}, "on_each_pair's_order": {"agree": 2, "disagree": 0, "too_close_to_tell": 1}, "mean_difference": -0.833, "mean_absolute_difference_as_percent_of_the_mean_size": 24.8, "mean_absolute_difference_in_changes_between_members_as_percent_of_their_mean_size": 26.6}, "CCSD(T) against ωB97M-V": {"on_each_member's_sign": {"agree": 3, "disagree": 0}, "on_each_pair's_order": {"agree": 2, "disagree": 0, "too_close_to_tell": 1}, "mean_difference": 1.27, "mean_absolute_difference_as_percent_of_the_mean_size": 34.9, "mean_absolute_difference_in_changes_between_members_as_percent_of_their_mean_size": 28.1}}}, {"quantity": "the product's shortest bond from the centre to that ligand, in Å", "methods_and_checks": ["B3LYP-D4 in C-PCM water, with no outer waters. Each species' form was chosen by ωB97M-V, allowing for outer waters, and so needn't be its lowest without them, or in another method."], "members": [{"member": "q = 0", "note": "In [Si(C₂H₄NO₂)(OH)₃].", "B3LYP-D4": 1.742}, {"member": "q = −1", "note": "In [Si(C₂H₃NO₂)(OH)₃]⁻.", "B3LYP-D4": 1.722}, {"member": "q = −2", "note": "In [SiO(C₂H₃NO₂)(OH)₂]²⁻.", "B3LYP-D4": 1.688}]}]}